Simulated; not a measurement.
{"property": "binding of a point defect to a dislocation", "host": "Si", "host_structure": "diamond-cubic", "dislocation": "Frank partial of vacancy type", "burgers_vector": "1/3⟨111⟩, 3.14 Å long", "line": "⟨110⟩", "fault_plane": "{111}", "form": "5/7 ring, with every atom fourfold (rings as seen along the line), which in r²SCAN lies 0.07 eV/Å above the lowest form found", "defect": "interstitial La", "series": ["Interstitials at the Frank partial of vacancy type in Si, by defect", "Interstitial La at the dislocations of Si, by dislocation", "Interstitial La at the Frank partial of vacancy type in diamond-cubic elements, by host"], "definition": "The defect's energy in the perfect crystal less that at its best place found at the core, each over the same cell without it, so that a positive value means attraction. The defect is defined by the atoms added and removed, and may take any shape. The main value has the Fermi level at the middle of each method's own gap, and on each side the charge that HSE06 makes stable there, among those found. The cores' own bands keep their filling.", "cell": "A periodic cell of 616 atoms, 15.4 Å long along the line, has two straight dislocations of opposite sign, joined by a ribbon of intrinsic stacking fault. Each lies 16 Å from the nearest other, and the cell was strained to cancel its mean stress, except along the line. One dislocation takes the defect.", "method": "Plane-wave PAW DFT in our DFT code, at 0 K, with no vibrations or spin–orbit coupling. Every run has a cutoff of 330 eV (the middle of its fade, and below the program's default for many elements) and Gaussian smearing of 0.01 eV. r²SCAN relaxed the structures, at its own lattice. The values in HSE06 and a dielectric-dependent r²SCAN hybrid (8.5% exact exchange, which is 1/ε∞ in r²SCAN) are single points on those. Each supercell's energy follows our DFT code's search for lower electronic states, magnetic ones included. The reference is a perfect supercell of 576 atoms with the same length along the line. Forces are under 0.02 eV/Å, at the k-point (¼, ¼, ¼). Charged cells have Kumagai and Oba's correction, with r²SCAN's static permittivity (a mean of 11.7), and the two cells are aligned by the potential at the atoms farthest from the cores. A charge counts only where our own test finds its carriers bound to the defect, and not spread through the cell or along a core. A carrier that only a hybrid's own relaxation would trap is missed.", "search": "At the core the learned potential PET-MAD made 96 relaxations, from unlike hollows and other places and from random leaps. At each charge of the main search another learned potential relaxed 76 starts. In 288 more in all, the interstitial had changed places with a near atom. DFT relaxed 20 structures: the lowest of those, and at other charges its own lowest. The perfect crystal was searched likewise, with 16 in DFT.", "known_errors": "This kind of calculation missed its small check against measurements. In Si, r²SCAN binds neutral O 44% and neutral B 90% more strongly than measured, and neutral Au 53% more weakly, though measurements average over sites. A weaker check of sites, mostly against images of nitride alloys, passed with 9 of 10: in eight cases in GaN, AlN and diamond (four from one experiment) r²SCAN puts the solute on the observed side of the core, as its size alone would, and in GaN it picks the dislocation that gathers more Al, but not the one that gathers more Mg. Binding energies in other hosts, and the charge levels, are unchecked. In 15 repeats, a cell with 1.8 times the atoms changed r²SCAN's binding by 0.025 eV (3%) on average, and by up to 0.08 eV (20%) for a charged dopant in GaAs. In 5, a longer line changed it by 0.016 eV (1%) on average. In 29 random cases, two searches from different seeds, one twice as wide and neither with exchanges of atoms, gave main values within 0.05 eV in 25. For a vacancy and an interstitial in SiC they differed by 0.6 and 0.7 eV (19 and 66%). In 6 cases the energy at some charge differed by over 0.1 eV, so the other charges and the levels are less sure. On 67 bindings in 14 semiconductors, r²SCAN in VASP differed by 0.024 eV (2%) on average, and at most by 0.18 eV (43%), for Cu in InP. That leaves out five in which VASP ended in another spin state, and those in which it gave no value. In 58 tests of r²SCAN, PBEsol and RPBE on small cells, these settings gave forces within 0.5% of those at 600 eV with the default cores.", "charge": {"at_the_core": 1, "in_the_perfect_crystal": 1}, "binding_energy_eV": {"r²SCAN": 4.11, "HSE06": 4.08, "dielectric-dependent r²SCAN hybrid": 4.23}, "agreement": "All find attraction. They span 0.15 eV, or 4% of their mean size.", "second_code": {"about": "r²SCAN single points on the same structures and k-points, in VASP at 520 eV with its own PAW files and from the same starting moments, with the charge +1 on both sides.", "binding_eV": {"VASP": 4.14, "our DFT code": 4.11}}, "by_charge": {"+3": {"r²SCAN at the core": "16 Si at 3.02–3.77 Å, 0.0 μB", "r²SCAN in the perfect crystal": "10 Si at 2.67–2.92 Å, 0.0 μB, and metastable, as freeing carriers to a band gains 0.32 eV"}, "+2": {"r²SCAN at the core": "12 Si at 2.89–3.49 Å, 1.0 μB", "r²SCAN in the perfect crystal": "10 Si at 2.84–3.50 Å, 1.0 μB, and metastable, as freeing carriers to a band gains 0.17 eV"}, "+1": {"r²SCAN at the core": "10 Si at 2.77–3.46 Å, 0.0 μB", "r²SCAN in the perfect crystal": "10 Si at 2.91–3.52 Å, 0.0 μB", "binding_eV": {"r²SCAN": 4.11, "HSE06": 4.08}}, "0": {"r²SCAN at the core": "11 Si at 2.85–3.38 Å, 1.0 μB", "r²SCAN in the perfect crystal": "8 Si at 2.84–3.13 Å, 1.0 μB", "binding_eV": {"r²SCAN": 3.97, "HSE06": 3.94}}, "−1": {"r²SCAN at the core": "10 Si at 2.78–3.47 Å, 0.0 μB, but not stable while the clean core is neutral, so the core itself may hold these carriers", "r²SCAN in the perfect crystal": "8 Si at 2.80–3.13 Å, 0.0 μB"}, "−3": {"r²SCAN at the core": "leaves electrons in a band", "r²SCAN in the perfect crystal": "not calculated"}}, "charge_levels": {"about": "Transitions between the charges that count, in eV above the perfect crystal's valence edge, so with no shallow, hydrogen-like ones. HSE06 has only the charges that r²SCAN makes stable, or nearly so, in or near its gap, at the core or in the crystal. The core's are given only within the window in which the clean core stays neutral, as judged by the clean array's bands and by opening a bond to trap two carriers.", "r²SCAN": {"crystal's_gap": 0.77, "in_the_perfect_crystal": {"+1/0": 0.43, "0/−1": 0.7}, "window": [0.15, 0.54], "at_the_core": {"+2/+1": 0.23}, "binding_eV_with_the_Fermi_level_at_the_window's_ends": [4.19, 4.0]}, "HSE06": {"crystal's_gap": 1.15, "in_the_perfect_crystal": {"+3/+1": 0.13, "+1/0": 0.67, "0/−1": 1.0}, "window": [0.17, 0.92], "at_the_core": {"+3/+2": 0.31, "+2/+1": 0.42, "+1/0": 0.81}, "binding_eV_with_the_Fermi_level_at_the_window's_ends": [4.47, 3.94]}}, "by_place": {"about": "r²SCAN's binding at each unlike place that it relaxed, with the charge +1 there and in the perfect crystal.", "columns": ["x from the core's middle (Å)", "y", "the clean site's volume (% over the crystal's)", "nearest atoms", "binding (eV)"], "rows": [[1.1, -1.8, 2.1, "10 Si at 2.77–3.46 Å", 4.11], [2.3, 1.1, 6.6, "11 Si at 2.90–3.36 Å", 4.02], [0.8, -2.0, 2.1, "11 Si at 2.85–3.56 Å", 3.64], [3.4, 1.4, 6.6, "12 Si at 2.75–3.40 Å", 3.14], [3.4, 1.2, 6.4, "11 Si at 2.79–3.42 Å", 3.05], [2.1, -0.1, 4.6, "10 Si at 2.93–3.50 Å", 2.74]]}, "structures_in_r²SCAN": {"about": "Of the main states. Atoms are given in Å from the guest, with z along the line, and at the core y normal to {111}. The crystal's nearest neighbours are 2.36 Å apart. An interstitial's clean site is the six nearest atoms of the clean cell. A Löwdin charge depends on its basis, and suits only a comparison of the two places.", "clean_core": {"period_ang": 3.85, "in_7.70_ang_of_line": {"rings_of_3_4_5_or_7_atoms": {"5": 4, "7": 6}, "atoms_without_their_four_usual_neighbours": {}}, "shortest_and_longest_bonds_ang": {"Si–Si": [2.26, 2.56]}, "least_and_greatest_bond_angle_deg": [85, 134]}, "at_the_core": {"ang_from_the_core's_middle": 2.1, "side": "away from the extra half-plane (stretched)", "clean_site's_Voronoi_volume_percent_over_the_crystal's": 2.1, "electron's_potential_energy_at_the_clean_site_over_the_far_atoms'_eV": -0.17, "nearest_atoms": "10 Si at 2.77–3.46 Å", "host_atoms_that_moved_over_0.3_bonds": 4, "Lowdin_charge_e": 0.45, "moment_added_to_the_cell_muB": 0.0, "charge_correction_eV": 0.07, "atoms": ["La 0.00 0.00 0.00", "Si 2.23 0.77 -1.45", "Si 1.83 2.03 1.26", "Si -1.33 1.67 2.19", "Si -1.40 1.92 -1.96", "Si 0.83 -2.92 -0.82", "Si 1.73 -1.38 -2.36", "Si 0.76 0.88 3.08", "Si -1.83 2.90 0.14", "Si 1.78 -2.60 1.41", "Si -2.93 -0.10 1.85", "Si 0.83 2.15 -2.63", "Si -2.85 -0.05 -2.03", "Si -1.53 -3.17 -0.31", "Si 0.58 -1.68 3.29", "Si -2.65 -2.41 1.67", "Si -4.09 0.38 -0.11", "Si -2.68 -2.37 -2.17"]}, "in_the_perfect_crystal": {"nearest_atoms": "10 Si at 2.91–3.52 Å", "host_atoms_that_moved_over_0.3_bonds": 2, "Lowdin_charge_e": 0.6, "moment_added_to_the_cell_muB": 0.0, "charge_correction_eV": 0.08, "atoms": ["La 0.00 0.00 0.00", "Si 0.46 2.87 0.22", "Si 0.45 -2.87 0.24", "Si -1.90 -2.24 0.24", "Si -0.71 2.22 -1.82", "Si -0.67 2.10 2.23", "Si 1.61 -2.08 -1.74", "Si 1.58 -2.00 2.19", "Si 2.71 2.00 0.23", "Si -2.86 1.20 -1.67", "Si -2.85 -1.20 -1.69", "Si -2.85 1.18 2.14", "Si -2.85 -1.20 2.16", "Si 0.45 -1.18 -3.59", "Si 0.47 1.20 -3.60"]}}, "run_times": ["r²SCAN relaxation of the host alone in the dipole's cell, with a search for lower electronic states, in our DFT code (616 atoms): 462 s on 32 vCPUs (AMD EPYC).", "a search of a defect's sites and shapes, with the learned potential PET-MAD, 2 runs (576 to 616 atoms): 256 to 438 s each on 16 vCPUs (AMD EPYC, Intel Xeon).", "r²SCAN relaxation of the defect in the dipole's cell, with a search for lower electronic states, in our DFT code, 20 runs (617 atoms): 32 to 91 s each on one H100.", "relaxations with a learned potential, and not DFT, 21 runs (577 to 617 atoms): 7 to 29 s each on one shared H100.", "r²SCAN relaxation of the host after the guest has left, in the dipole's cell, with a search for lower electronic states, in our DFT code, 10 runs (616 atoms): 28 to 39 s each on one H100.", "HSE06 single point of the defect in the dipole's cell, with a search for lower electronic states, in our DFT code, 5 runs (617 atoms): 53 to 60 s each on one H100.", "HSE06 single point of the host alone in the dipole's cell, with a search for lower electronic states, in our DFT code (616 atoms): 51 s on one H200.", "r²SCAN relaxation of carriers that the clean core traps, in the dipole's cell, with a search for lower electronic states, in our DFT code, 2 runs (616 atoms): 401 to 707 s each on 32 vCPUs (AMD EPYC).", "dielectric-dependent r²SCAN hybrid single point of the defect in the dipole's cell, with a search for lower electronic states, in our DFT code (617 atoms): 70 s on one H100.", "dielectric-dependent r²SCAN hybrid single point of the host alone in the dipole's cell, with a search for lower electronic states, in our DFT code (616 atoms): 67 s on one H200.", "r²SCAN relaxation of the host alone in the perfect supercell, with a search for lower electronic states, in our DFT code (576 atoms): 321 s on 32 vCPUs (AMD EPYC).", "r²SCAN relaxation of the defect in the perfect supercell, with a search for lower electronic states, in our DFT code, 14 runs (577 atoms): 369 to 3,440 s each on 32 vCPUs (AMD EPYC, Intel Xeon).", "r²SCAN relaxation of the defect in the perfect supercell, with a search for lower electronic states, in our DFT code, 2 runs (577 atoms): 44 to 47 s each on one H100.", "HSE06 single point of the defect in the perfect supercell, with a search for lower electronic states, in our DFT code, 5 runs (577 atoms): 48 to 55 s each on one H100.", "HSE06 single point of the host alone in the perfect supercell, with a search for lower electronic states, in our DFT code (576 atoms): 47 s on one H100.", "dielectric-dependent r²SCAN hybrid single point of the defect in the perfect supercell, with a search for lower electronic states, in our DFT code (577 atoms): 61 s on one H100.", "dielectric-dependent r²SCAN hybrid single point of the host alone in the perfect supercell, with a search for lower electronic states, in our DFT code (576 atoms): 56 s on one H200."]}